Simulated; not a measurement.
{"formula": "Zn5TeSe4", "space_group": "I-4m2", "property": "Pockels effect", "method": {"name": "r²SCAN perturbation theory for χ⁽²⁾, the Raman tensors, the Born charges and the vibrations at Γ, in a clamped cell at 0 K and at low optical frequency", "program": "The DFT code, with our own scripts for combining those by Veithen, Gonze and Ghosez's formula", "known_error": "In our tests on ten bulk crystals with gaps over 1.5 eV in r²SCAN, a main entry was typically 16% from the measured one and 0.6 to 1.3 times it, but three or four times off against films of AlN and GaN, and other entries were rougher."}, "notes": ["r is in Voigt's notation, with x, y and z along a, b and c. Symmetry gives the entries that aren't listed, and all change sign in the inverted crystal.", "Each largest value is over all polarisations of the light and directions of the field. The field's sense, which isn't given, is the one that makes r positive, and its parts' signs follow that.", "A field E changes the refractive index n by −n³rE/2.", "The values leave out spin–orbit coupling.", "The remaining notes are on the crystal's structure and ground state.", "The gap in r²SCAN is typically 20 to 30% too narrow, by our tests.", "With spin–orbit coupling a gap in r²SCAN is usually too narrow, so it needn't be nearer the real one than the gap without."], "values": {"largest_r_pm_per_V": 3.07, "largest_n3r_pm_per_V": 53.8, "largest_n3r_over_the_permittivity_along_the_field_pm_per_V": 5.49, "of_the_largest_r": {"light_polarised": "at θ = 54° from z and φ = 0° from x", "field": "at θ = 55° from z and φ = 0° from x", "electrons_part_pm_per_V": 2.88, "ions_part_pm_per_V": 0.19, "clamped_permittivity_along_the_field": 9.81, "vibrations_that_give_most": [{"frequency_cm-1": 200, "part_pm_per_V": 0.09, "kinetic_energy": "51% on Zn and 48% on Se"}, {"frequency_cm-1": 197, "part_pm_per_V": 0.05, "kinetic_energy": "53% on Se and 46% on Zn"}, {"frequency_cm-1": 197, "part_pm_per_V": 0.04, "kinetic_energy": "61% on Zn, 28% on Se and 10% on Te"}]}, "r_pm_per_V": {"r51": 2.67, "r13": 2.64}, "electrons_parts_pm_per_V": {"r51": 2.49, "r13": 2.48}, "ions_parts_pm_per_V": {"r51": 0.18, "r13": 0.15}, "refractive_indices_for_light_polarised": {"across c": 2.6, "along c": 2.593}}, "structure": {"cell": {"a": 4.078, "c": 28.681}, "sites": [["Zn", "2a", 0, 0, 0], ["Zn", "4e", 0, 0, 0.1937], ["Zn", "4e", 0, 0, 0.4033], ["Te", "2c", 0, 0.5, 0.25], ["Se", "4f", 0, 0.5, 0.0483], ["Se", "4f", 0, 0.5, 0.6451]], "relaxed_in": "r²SCAN", "starting_structure": "a calculated one from the Materials Project"}, "ground_state": {"method": "r²SCAN", "program": "dft", "energy_above_hull_meV_per_atom": 15, "magnetic_order": "none"}, "notes_on_the_results": {"notes": ["The electrons' response keeps r²SCAN's own gap, which is about 1.6 eV on its k-mesh, though a mesh can miss the band edges. The cell is clamped, as above its acoustic resonances, so the part that a piezoelectric strain adds is left out.", "The product n³r is largest for about the same light and field as r.", "The ratio of n³r to the clamped permittivity along the field is largest for about the same light and field as r."]}, "run_times": {"this_property": ["r²SCAN DFPT Raman tensors and χ⁽²⁾ with their ground state (10 atoms, 49 k-points, 392-point k-mesh for the density and further k-points of its own for the field's response): 4.7 min on 16 vCPUs (AMD EPYC).", "r²SCAN DFPT Γ-point phonons, permittivity and Born charges with their ground state (10 atoms, 81 k-points, 392-point k-mesh for the density and further k-points of its own for the field's response): 68 s on 16 vCPUs (AMD EPYC).", "Together these used 93 vCPU-minutes."]}}